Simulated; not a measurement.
{"formula": "MgRh2In", "space_group": "Fm-3m", "property": "plasma frequency and Fermi velocity", "method": {"name": "r²SCAN", "program": "The DFT code and BoltzTraP2 26.3.1", "known_error": "In our tests on 28 metals, its plasma frequencies missed the measured ones by 13% in the median and were mostly too high, most of all in the magnets Fe and FeSn, at 1.7 and 2.6 times the measured."}, "notes": ["BoltzTraP2 interpolated the bands from 120 irreducible k-points. The sums over the Fermi surface are at 300 K, without spin–orbit coupling. The plasma frequency is Drude's, unscreened. All electrons are taken to have one mean free path λ, which isn't calculated. Correlations that make electrons heavier are left out."], "values": {"plasma_frequency_eV": 5.62, "rms_fermi_velocity_1e5_m_per_s": 7.66, "resistivity_times_mean_free_path_1e-16_ohm_m2": 12.5}, "structure": {"cell": {"a": 6.292}, "sites": [["Mg", "4a", 0, 0, 0], ["Rh", "8c", 0.25, 0.25, 0.25], ["In", "4b", 0.5, 0.5, 0.5]], "relaxed_in": "r²SCAN", "starting_structure": "a calculated one from the Open Quantum Materials Database"}, "ground_state": {"method": "r²SCAN", "program": "dft", "energy_above_hull_meV_per_atom": 0, "magnetic_order": "none"}, "notes_on_the_results": {"notes": ["On their own k-mesh, these sums have 0.32 states per eV and atom at the Fermi level."]}, "run_times": {"this_property": ["r²SCAN single point with band energies, 3 runs (4 atoms, 9×9×9 k-mesh): from 8 s (bands at 56 k-points) to 11 s (bands at 320 k-points) on 4 vCPUs (AMD EPYC), summing to 27 s.", "BoltzTraP2, band interpolation and Boltzmann transport, 2 runs (4 atoms, 4 bands): 9 s (56 irreducible k-points) and 9 s (120 irreducible k-points) on 4 vCPUs (AMD EPYC).", "Together these used 3.0 vCPU-minutes."]}}